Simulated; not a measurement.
{"formula": "KLaP2S6", "space_group": "P2_1/c", "property": "spin–orbit splittings at the band edges", "method": {"name": "r²SCAN with spin–orbit coupling", "program": "dft", "known_error": "In our tests on 11 semiconductors with no atom heavier than tellurium, r²SCAN's split-off energies were typically 5% under the measured ones (in Carrier and Wei, arXiv:cond-mat/0403409), while its gaps are usually too narrow, and its spin splittings have had only one test against measurement (Sakano et al., arXiv:1205.3005)."}, "notes": ["The bands, and so the gap, were made self-consistent with spin–orbit coupling, with no atom moved.", "The crystal has an inversion, which with time reversal keeps every level twofold, so no band's spins are split.", "Coordinates of k are in the reciprocal axes of the conventional cell.", "The remaining notes are on the crystal's structure and ground state.", "The gap in r²SCAN is typically 20 to 30% too narrow, by our tests."], "values": {"r²SCAN_gap_without_the_coupling_eV": 3.14, "r²SCAN_gap_with_the_coupling_eV": 3.14, "valence_top_at": "near k = (0.21, 0.38, −0.37)", "conduction_bottom_at": "near k = (0, 0.17, 0)", "valence_spin_splitting_meV": 0, "valence_spin_splitting_coefficient_α_eV_Å": 0, "conduction_spin_splitting_meV": 0, "conduction_spin_splitting_coefficient_α_eV_Å": 0}, "structure": {"cell": {"a": 12.103, "b": 7.608, "c": 11.451, "beta": 109.74}, "sites": [["K", "4e", 0.1293, 0.0949, 0.3736], ["La", "4e", 0.3505, 0.607, 0.5965], ["P", "4e", 0.2097, 0.6179, 0.2658], ["P", "4e", 0.3286, 0.1, 0.754], ["S", "4e", 0.1145, 0.5239, 0.3645], ["S", "4e", 0.1297, 0.7011, 0.0904], ["S", "4e", 0.2255, 0.2147, 0.1443], ["S", "4e", 0.323, 0.6932, 0.8604], ["S", "4e", 0.4099, 0.1833, 0.931], ["S", "4e", 0.4452, 0.5171, 0.1846]], "relaxed_in": "r²SCAN", "starting_structure": "a measured one from the Crystallography Open Database"}, "ground_state": {"method": "r²SCAN", "program": "dft", "energy_above_hull_meV_per_atom": 0, "magnetic_order": "none"}, "notes_on_the_results": {"notes": ["Without the coupling, neither edge is a threefold level that lies clear of the other bands, so no split-off energy is given."]}, "run_times": {"this_property": ["r²SCAN+SOC single point with band energies (40 atoms, 12 k-points, with a search for the band edges over many further k-points): 55 s on 16 vCPUs (AMD EPYC)."]}}